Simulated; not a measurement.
{"material": "amorphous In₂O₃", "defect": "interstitial B", "method": "These results are calculated by density functional theory, in the hybrid HSE06 unless a key names another functional. The film is modelled by 6 periodic cells, with no surface, which were chosen from 8 for a low energy and a wide gap. First the learned potential PET-MAD-S 1.6 quenched them from the melt at about 60 K/ps, with springs to keep hot anions from pairing. r²SCAN then aged each by keeping whichever of over 100 local disturbances lowered it, and r²SCAN+rVV10 relaxed it to zero stress. Plain r²SCAN then relaxed its atoms once more. Each site is a random hollow of a cell. The film only relaxes about the defect, and isn't melted or annealed with it, so an impurity that was there during growth may be bonded otherwise. The search can move the defect by a bond or more, and to another place at each charge. Our plane-wave PAW DFT code relaxed each charge at fixed volume and spin, first in r²SCAN (500 eV) from distorted starts and from the neighbouring charges' structures, and then in HSE06 (450 eV) from the best of those, at the k-point (¼, ¼, ¼), with Γ too for the band edges. Spin–orbit coupling and zero-point motion are left out. Charged cells have Kumagai and Oba's correction, and vertical levels that of Gake et al., both in our own code, with the film's dielectric constants from perturbation theory in r²SCAN, at Γ in one to three of its cells.", "known_error": "In our tests, mostly on vacancies, H and main-group guests in oxides and nitrides, a site's thermodynamic level in HSE06 moved by 0.05 eV in VASP at the same structures (root mean square), by 0.2 in a cell four times as large, and by 0.2 with 60% more starts, which moved a mean of six sites by 0.1. Most hardly moved, and a few by 1 eV or more. Those starts moved HSE06's vertical levels by 0.4 eV, and formation energies in both HSE06 and r²SCAN by 0.2, apart from two sites in Si₃N₄. Where we compared them, HSE06's gaps of such cells lay from about 1.5 eV under measured ones (SiO₂ and AlN) to about 1 over (Nb₂O₅), so whether a level near an edge is in a real film's gap isn't settled.", "check_against_measurements": "In HSE06, eleven vertical levels in amorphous oxides were 0.9 eV from measured absorption, photoemission and detrapping energies (root mean square), which misses our bar of 0.6, though an absorption also has the attraction that these leave out. The error in a change was 1.2 eV, against 2.1 for predicting none. HSE06's thermodynamic levels in two silicate glasses failed against redox potentials in melts: under 80% of pairs were in order, and changes were worse than predicting none. A melt compensates each charge and these cells don't, and the errors follow the defect's charge, by about 1 eV for each unit.", "definitions": "A level is the Fermi level at which two relaxed charges are equal in energy, whatever barrier lies between them. A vertical level keeps the atoms of its first charge, and has no attraction between electron and hole. Each method's edges are its own highest filled and lowest empty levels of the same cell with nothing added. They can be tail states, and they and the film's own traps can lie on the miscoordinated atoms that a fast quench leaves. U is the level at which a charge gains an electron less that at which it loses one. It is given only at sites where every carrier is on or beside the defect, and the spin on the B changes in both steps with no bond between anions made or broken, so its mean needn't be the difference of the mean levels. A carrier counts as spread if under about half of it lies in a sphere of 15 atoms' volume. So small a cell can't hold a shallow, hydrogen-like state. A state with no unpaired electron is spin-restricted. Each method has its own state of each charge, which is the lowest that it found, except that one with a spread carrier has to be 0.7 eV lower to count, and one with a carrier trapped elsewhere 0.5 eV. Charges that weren't tried can be lower, as the film itself can trap further carriers. A bond is any contact within 0.45 Å of the covalent radii's sum that no third atom bridges at over 80°. Formation energies have the Fermi level at the method's own valence edge, and exchange atoms with α-rhombohedral B. They leave out what the glass itself gained, where undoing the defect shows a gain. If the B held all the change, its formal valence would be the charge. An atom's spin or share is that in its Voronoi cell.", "charges_tried": ["+3", "+2", "+1"], "site": "4 of 6", "place_angstrom": [6.42, 6.75, 1.6], "the_host_cells_atoms_by_number_of_bonds_in_r2scan": {"In": {"5": 16, "6": 25, "7": 1}, "O": {"3": 15, "4": 48}}, "structure_before_relaxing_made_from_the_r2scan_host": {"lattice_angstrom": [[11.065, -0.025, -0.082], [-0.024, 11.405, -0.085], [-0.082, -0.088, 11.053]], "positions_angstrom": {"In1": [8.84, 1.53, 5.08], "In2": [5.05, 3.74, 8.71], "In3": [10.46, 8.5, 9.75], "In4": [7.04, 4.01, 0.15], "In5": [0.55, 2.25, 2.66], "In6": [8.77, 4.31, 2.78], "In7": [9.03, 1.55, -0.04], "In8": [5.13, 9.48, 7.34], "In9": [0.95, 8.67, 1.76], "In10": [2.78, 7.56, 5.02], "In11": [10.3, 5.1, -0.12], "In12": [3.5, 0.3, 2.47], "In13": [4.04, 6.33, 2.35], "In14": [6.45, 11.08, 4.79], "In15": [0.79, 10.84, 4.86], "In16": [10.57, 0.5, 8.07], "In17": [8.68, 9.42, 6.64], "In18": [0.68, 5.56, 2.95], "In19": [6.05, 3.69, 5.42], "In20": [9.14, 5.66, 5.47], "In21": [1.12, 0.3, 11.08], "In22": [3.44, 1.23, 5.98], "In23": [7.94, 6.73, 8.48], "In24": [7.13, 9.77, 10.16], "In25": [9.36, 10.49, 2.14], "In26": [3.61, 3.4, 1.03], "In27": [8.83, 3.24, 8.22], "In28": [1.51, 9.59, 7.67], "In29": [0.26, 3.2, 5.63], "In30": [6.09, 9.17, 1.9], "In31": [4.16, 6.69, 7.74], "In32": [2.34, 1.89, 8.66], "In33": [6.37, 7.32, 4.93], "In34": [6.74, 1.19, 2.37], "In35": [3.03, 4.42, 5.59], "In36": [4.85, 0.81, 10.42], "In37": [8.91, 7.4, 1.44], "In38": [6.61, 1.07, 7.85], "In39": [2.28, 6.29, -0.33], "In40": [5.52, 6.6, 10.56], "In41": [0.46, 5.95, 7.73], "In42": [3.27, 9.35, 10.58], "O43": [2.46, 5.11, 1.43], "O44": [6.79, 9.26, 5.71], "O45": [5.92, 10.83, 8.83], "O46": [1.77, 0.32, 7.19], "O47": [2.2, 1.81, 1.49], "O48": [1.46, 8.16, 10.7], "O49": [3.85, 5.66, 9.51], "O50": [8.24, 0.14, 3.56], "O51": [5.25, 4.88, 1.05], "O52": [11.07, 9.81, 3.15], "O53": [3.38, 8.84, 8.47], "O54": [11.06, 6.64, 1.18], "O55": [1.44, 3.82, 3.94], "O56": [8.21, 5.45, 1.16], "O57": [10.47, 10.43, 6.42], "O58": [7.01, 3.02, 7.22], "O59": [8.24, 7.32, 6.39], "O60": [6.63, 5.13, 9.47], "O61": [3.58, 2.87, 10.08], "O62": [9.71, 6.15, 3.46], "O63": [7.8, 11.31, 0.62], "O64": [2.48, 11.9, 4.15], "O65": [3.86, 5.81, 4.33], "O66": [0.76, 5.15, 9.63], "O67": [1.99, 7.34, 3.07], "O68": [10.56, 0.79, 1.21], "O69": [7.02, 8.07, 0.27], "O70": [0.31, 10.41, 9.38], "O71": [11.19, 5.28, 5.73], "O72": [10.65, 3.9, 1.74], "O73": [10.04, 2.18, 6.87], "O74": [2.97, 0.06, 9.98], "O75": [0.15, 7.96, 7.95], "O76": [4.93, 11.21, 6.18], "O77": [8.68, 1.02, 8.98], "O78": [7.92, 2.69, 1.58], "O79": [5.33, 7.76, 3.17], "O80": [5.12, 10.16, 11.28], "O81": [4.01, 7.57, 0.57], "O82": [4.88, 1.68, 1.44], "O83": [0.49, 1.75, 9.63], "O84": [9.27, 5.19, 7.66], "O85": [5.41, 10.93, 2.96], "O86": [4.22, 2.85, 4.88], "O87": [8.98, 3.46, 10.27], "O88": [7.91, 0.17, 6.43], "O89": [4.85, 4.81, 6.9], "O90": [4.44, 1.85, 7.85], "O91": [9.27, 6.75, 10.09], "O92": [8.03, 8.84, 2.69], "O93": [10.06, 9.13, 0.68], "O94": [2.37, 6.24, 6.73], "O95": [9.25, 3.55, 4.64], "O96": [10.9, 1.33, 4.36], "O97": [4.63, 7.86, 6.05], "O98": [5.95, 7.7, 8.6], "O99": [6.3, 2.27, 9.95], "O100": [6.77, 1.96, 4.41], "O101": [7.1, 5.35, 4.65], "O102": [8.53, 9.07, 8.74], "O103": [2.01, 3.03, 6.82], "O104": [2.29, 10.34, 1.26], "O105": [1.96, 9.29, 5.66], "B106": [6.42, 6.75, 1.6]}}, "gap_in_hse06_ev": 2.11, "gap_in_r2scan_ev": 1.12, "levels": [{"charges": "+3/+2", "above_valence_edge_in_hse06_ev": null, "below_conduction_edge_in_hse06_ev": null, "notes_on_hse06": ["Here there is no value, as a carrier is spread over the cell at charge +2."]}, {"charges": "+2/+1", "above_valence_edge_in_hse06_ev": null, "below_conduction_edge_in_hse06_ev": null, "notes_on_hse06": ["Here there is no value, as a carrier is spread over the cell at charge +2 and +1."]}], "states_in_hse06": [{"charge": "+3", "unpaired_electrons": 0, "lowest_of_the_charges_tried_at_fermi_levels": "throughout the gap", "formation_energy_in_r2scan_ev": -6.94, "correction_included_in_hse06_ev": 0.98, "bonds_of_the_added_B": "O at 1.36, O at 1.37, O at 1.37 Å", "unpaired_electrons_tried_in_either_method": [0], "starts": {"HSE06": 1, "r²SCAN": 9}, "largest_force_ev_per_angstrom": 0.01, "relaxed_positions_of_atoms_that_moved_over_0.15_angstrom": {"In1": [8.65, 1.62, 5.12], "In2": [4.98, 3.96, 8.63], "In3": [10.5, 8.63, 9.92], "In4": [7.17, 3.39, -0.13], "In5": [0.88, 1.92, 2.94], "In6": [8.82, 3.67, 2.7], "In7": [10.0, 1.82, 0.09], "In9": [1.02, 8.75, 1.9], "In10": [2.51, 7.55, 4.96], "In11": [10.17, 5.25, -0.89], "In12": [3.47, 0.07, 2.8], "In13": [3.87, 6.49, 2.34], "In14": [6.43, 10.7, 4.66], "In15": [0.62, 10.87, 5.09], "In16": [10.69, 0.52, 8.22], "In18": [0.69, 5.18, 2.54], "In19": [6.04, 3.82, 5.05], "In20": [9.07, 5.9, 4.98], "In21": [1.49, 0.19, 11.15], "In22": [3.22, 1.27, 6.18], "In23": [8.03, 6.95, 8.35], "In24": [7.56, 10.47, 9.94], "In25": [9.34, 10.33, 2.3], "In26": [3.84, 3.34, 1.12], "In27": [8.5, 3.28, 8.07], "In29": [0.09, 3.29, 5.67], "In30": [6.29, 9.09, 1.74], "In31": [4.0, 6.7, 7.58], "In32": [1.81, 3.12, 8.88], "In33": [5.84, 7.31, 4.78], "In34": [6.84, 1.09, 2.15], "In35": [3.03, 4.4, 5.43], "In36": [4.7, 1.14, 9.85], "In37": [8.95, 7.16, 1.46], "In38": [6.25, 1.12, 7.32], "In40": [5.5, 6.85, 10.31], "In41": [0.31, 6.16, 7.46], "In42": [3.44, 9.17, 10.67], "O43": [2.59, 4.95, 1.38], "O44": [6.75, 9.01, 5.78], "O45": [5.93, 11.01, 8.72], "O47": [2.65, 1.69, 1.69], "O48": [1.46, 8.19, 10.87], "O49": [3.75, 5.71, 9.35], "O50": [8.12, 0.09, 3.65], "O51": [5.33, 4.96, 1.75], "O52": [11.06, 9.8, 3.32], "O54": [11.25, 6.07, 0.64], "O56": [7.7, 4.82, 1.38], "O57": [10.38, 10.48, 6.62], "O58": [7.22, 2.8, 6.49], "O59": [8.88, 7.37, 6.44], "O60": [6.42, 5.0, 9.79], "O61": [3.54, 3.03, 10.07], "O62": [9.7, 5.86, 2.95], "O63": [7.62, 10.77, 0.94], "O64": [2.24, 12.03, 4.23], "O65": [3.97, 5.94, 4.32], "O66": [0.91, 5.0, 9.22], "O67": [1.8, 7.14, 3.01], "O68": [11.02, 0.5, 1.37], "O69": [6.68, 6.86, 1.16], "O70": [0.51, 10.43, 9.5], "O71": [10.95, 5.37, 5.6], "O72": [10.74, 3.31, 1.8], "O73": [10.02, 2.24, 7.14], "O74": [3.29, -0.21, 10.27], "O75": [0.33, 7.95, 8.29], "O77": [9.04, 0.54, 9.6], "O78": [8.29, 2.19, 1.22], "O79": [4.99, 8.2, 3.11], "O80": [5.63, 9.03, 10.8], "O81": [3.88, 7.32, 0.46], "O82": [5.53, 2.08, 0.68], "O83": [0.64, 1.79, 9.91], "O84": [9.28, 5.25, 8.1], "O85": [5.43, 11.04, 2.81], "O87": [9.09, 3.4, 10.09], "O88": [7.77, 0.08, 6.31], "O91": [8.96, 6.93, 10.32], "O92": [8.06, 8.62, 2.73], "O93": [10.15, 8.9, 0.91], "O94": [2.26, 6.15, 6.54], "O96": [10.74, 1.36, 4.54], "O97": [4.33, 8.04, 6.02], "O98": [6.0, 7.5, 8.32], "O99": [6.58, 2.41, 9.1], "O100": [7.06, 2.6, 3.64], "O101": [7.0, 5.64, 4.66], "O104": [2.54, 10.15, 1.45], "O105": [1.7, 9.19, 5.75], "B106": [6.53, 5.54, 1.49]}}, {"charge": "+2", "unpaired_electrons": 1, "carriers": "some spread over the cell", "bonds_of_the_added_B": "O at 1.36, O at 1.37, O at 1.37 Å", "atoms_with_most_spin": [{"atom": "In12", "spin": 0.02, "from_the_added_atom_angstrom": 6.4, "bonds": "O at 2.02, O at 2.03, O at 2.05, O at 2.13 Å"}], "unpaired_electrons_tried_in_either_method": [1], "starts": {"HSE06": 2, "r²SCAN": 18}, "largest_force_ev_per_angstrom": 0.008, "relaxed_positions_of_atoms_that_moved_over_0.15_angstrom": {"In1": [8.65, 1.62, 5.12], "In2": [4.98, 3.96, 8.63], "In3": [10.5, 8.63, 9.92], "In4": [7.17, 3.39, -0.13], "In5": [0.88, 1.92, 2.94], "In6": [8.83, 3.67, 2.7], "In7": [10.0, 1.82, 0.08], "In9": [1.01, 8.75, 1.9], "In10": [2.51, 7.55, 4.96], "In11": [10.17, 5.25, -0.89], "In12": [3.47, 0.07, 2.8], "In13": [3.87, 6.49, 2.34], "In14": [6.44, 10.7, 4.65], "In15": [0.62, 10.87, 5.09], "In16": [10.69, 0.52, 8.22], "In18": [0.69, 5.18, 2.55], "In19": [6.04, 3.82, 5.05], "In20": [9.07, 5.9, 4.98], "In21": [1.48, 0.18, 11.15], "In22": [3.22, 1.27, 6.17], "In23": [8.03, 6.95, 8.35], "In24": [7.56, 10.47, 9.94], "In25": [9.35, 10.34, 2.29], "In26": [3.84, 3.34, 1.12], "In27": [8.5, 3.28, 8.07], "In29": [0.09, 3.29, 5.67], "In30": [6.29, 9.1, 1.74], "In31": [4.0, 6.7, 7.58], "In32": [1.81, 3.12, 8.88], "In33": [5.84, 7.31, 4.77], "In34": [6.83, 1.09, 2.15], "In35": [3.03, 4.4, 5.43], "In36": [4.7, 1.14, 9.85], "In37": [8.95, 7.17, 1.46], "In38": [6.25, 1.12, 7.32], "In40": [5.5, 6.86, 10.31], "In41": [0.31, 6.15, 7.45], "In42": [3.44, 9.17, 10.67], "O43": [2.59, 4.95, 1.38], "O44": [6.75, 9.01, 5.78], "O45": [5.93, 11.01, 8.73], "O47": [2.64, 1.68, 1.68], "O48": [1.46, 8.19, 10.87], "O49": [3.75, 5.71, 9.36], "O51": [5.33, 4.96, 1.76], "O52": [11.06, 9.8, 3.32], "O54": [11.25, 6.07, 0.64], "O56": [7.7, 4.83, 1.37], "O57": [10.38, 10.48, 6.62], "O58": [7.22, 2.8, 6.47], "O59": [8.89, 7.37, 6.44], "O60": [6.42, 5.01, 9.79], "O61": [3.54, 3.03, 10.07], "O62": [9.7, 5.86, 2.95], "O63": [7.63, 10.78, 0.94], "O64": [2.24, 12.03, 4.23], "O65": [3.97, 5.93, 4.32], "O66": [0.91, 5.0, 9.22], "O67": [1.8, 7.14, 3.01], "O68": [11.01, 0.5, 1.38], "O69": [6.68, 6.87, 1.17], "O70": [0.5, 10.44, 9.5], "O71": [10.96, 5.38, 5.59], "O72": [10.74, 3.31, 1.8], "O73": [10.02, 2.24, 7.13], "O74": [3.28, -0.21, 10.26], "O75": [0.33, 7.95, 8.29], "O77": [9.04, 0.54, 9.59], "O78": [8.29, 2.2, 1.21], "O79": [4.98, 8.2, 3.1], "O80": [5.64, 9.03, 10.79], "O81": [3.88, 7.32, 0.45], "O82": [5.53, 2.08, 0.68], "O83": [0.64, 1.79, 9.92], "O84": [9.28, 5.24, 8.09], "O85": [5.43, 11.03, 2.81], "O87": [9.1, 3.4, 10.1], "O88": [7.77, 0.08, 6.32], "O91": [8.96, 6.92, 10.32], "O92": [8.06, 8.63, 2.73], "O93": [10.15, 8.9, 0.9], "O94": [2.26, 6.15, 6.54], "O96": [10.74, 1.36, 4.54], "O97": [4.33, 8.04, 6.02], "O98": [6.0, 7.51, 8.31], "O99": [6.6, 2.42, 9.08], "O100": [7.06, 2.61, 3.63], "O101": [7.0, 5.65, 4.66], "O104": [2.53, 10.15, 1.45], "O105": [1.7, 9.19, 5.75], "B106": [6.54, 5.54, 1.5]}}, {"charge": "+1", "unpaired_electrons": 0, "carriers": "some spread over the cell", "bonds_of_the_added_B": "O at 1.36, O at 1.37, O at 1.37 Å", "unpaired_electrons_tried_in_either_method": [0, 2], "starts": {"HSE06": 1, "r²SCAN": 30}, "largest_force_ev_per_angstrom": 0.007, "relaxed_positions_of_atoms_that_moved_over_0.15_angstrom": {"In1": [8.65, 1.62, 5.12], "In2": [4.98, 3.96, 8.63], "In3": [10.5, 8.63, 9.91], "In4": [7.17, 3.4, -0.14], "In5": [0.88, 1.91, 2.94], "In6": [8.83, 3.68, 2.7], "In7": [10.0, 1.82, 0.08], "In9": [1.01, 8.75, 1.89], "In10": [2.51, 7.55, 4.96], "In11": [10.18, 5.25, -0.89], "In12": [3.48, 0.07, 2.8], "In13": [3.87, 6.49, 2.34], "In14": [6.44, 10.69, 4.65], "In15": [0.62, 10.87, 5.09], "In16": [10.69, 0.52, 8.21], "In18": [0.69, 5.18, 2.55], "In19": [6.03, 3.82, 5.04], "In20": [9.07, 5.9, 4.97], "In21": [1.48, 0.18, 11.16], "In22": [3.22, 1.27, 6.17], "In23": [8.02, 6.94, 8.35], "In24": [7.56, 10.48, 9.93], "In25": [9.35, 10.35, 2.29], "In26": [3.84, 3.34, 1.13], "In27": [8.49, 3.29, 8.06], "In28": [1.61, 9.6, 7.79], "In29": [0.09, 3.3, 5.67], "In30": [6.29, 9.11, 1.74], "In31": [4.0, 6.7, 7.58], "In32": [1.82, 3.12, 8.88], "In33": [5.84, 7.31, 4.77], "In34": [6.83, 1.09, 2.14], "In35": [3.03, 4.4, 5.43], "In36": [4.69, 1.13, 9.85], "In37": [8.96, 7.17, 1.46], "In38": [6.25, 1.12, 7.32], "In40": [5.51, 6.86, 10.31], "In41": [0.3, 6.15, 7.45], "In42": [3.44, 9.17, 10.67], "O43": [2.6, 4.95, 1.38], "O44": [6.75, 9.0, 5.78], "O45": [5.93, 11.02, 8.73], "O47": [2.64, 1.68, 1.68], "O48": [1.46, 8.19, 10.86], "O49": [3.75, 5.72, 9.36], "O51": [5.34, 4.97, 1.77], "O52": [11.06, 9.79, 3.33], "O54": [11.25, 6.07, 0.64], "O56": [7.7, 4.83, 1.37], "O57": [10.38, 10.48, 6.62], "O58": [7.22, 2.79, 6.46], "O59": [8.89, 7.37, 6.44], "O60": [6.43, 5.02, 9.78], "O61": [3.54, 3.03, 10.07], "O62": [9.7, 5.86, 2.95], "O63": [7.63, 10.78, 0.94], "O64": [2.23, 12.03, 4.23], "O65": [3.97, 5.93, 4.32], "O66": [0.92, 5.0, 9.22], "O67": [1.79, 7.14, 3.01], "O68": [11.0, 0.49, 1.38], "O69": [6.69, 6.87, 1.17], "O70": [0.5, 10.44, 9.5], "O71": [10.97, 5.39, 5.57], "O72": [10.74, 3.31, 1.8], "O73": [10.02, 2.24, 7.13], "O74": [3.27, -0.22, 10.25], "O75": [0.33, 7.96, 8.28], "O77": [9.04, 0.55, 9.59], "O78": [8.3, 2.2, 1.21], "O79": [4.98, 8.2, 3.1], "O80": [5.64, 9.03, 10.79], "O81": [3.88, 7.32, 0.45], "O82": [5.53, 2.08, 0.67], "O83": [0.63, 1.79, 9.92], "O84": [9.29, 5.24, 8.09], "O85": [5.44, 11.03, 2.8], "O87": [9.1, 3.4, 10.1], "O88": [7.77, 0.08, 6.32], "O91": [8.96, 6.92, 10.32], "O92": [8.07, 8.63, 2.73], "O93": [10.15, 8.9, 0.9], "O94": [2.26, 6.15, 6.54], "O96": [10.74, 1.36, 4.54], "O97": [4.33, 8.05, 6.01], "O98": [6.0, 7.51, 8.31], "O99": [6.61, 2.43, 9.07], "O100": [7.06, 2.62, 3.62], "O101": [7.01, 5.65, 4.65], "O104": [2.53, 10.15, 1.45], "O105": [1.7, 9.2, 5.75], "B106": [6.54, 5.55, 1.5]}}]}